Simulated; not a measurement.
{"formula": "CaAg2Al", "space_group": "Pnma", "property": "plasma frequency and Fermi velocity", "method": {"name": "r²SCAN", "program": "The DFT code and BoltzTraP2 26.3.1", "known_error": "In our tests on 28 metals, its plasma frequencies missed the measured ones by 13% in the median and were mostly too high, most of all in the magnets Fe and FeSn, at 1.7 and 2.6 times the measured."}, "notes": ["BoltzTraP2 interpolated the bands from 728 irreducible k-points. The sums over the Fermi surface are at 300 K, without spin–orbit coupling. The plasma frequency is Drude's, unscreened. All electrons are taken to have one mean free path λ, which isn't calculated. Correlations that make electrons heavier are left out."], "values": {"plasma_frequency_eV": 3.32, "rms_fermi_velocity_1e5_m_per_s": 5.26, "resistivity_times_mean_free_path_1e-16_ohm_m2": 25.8, "lowest_plasma_frequency_eV": 2.23, "highest_plasma_frequency_eV": 4.21, "resistivity_times_mean_free_path_along_best_axis_1e-16_ohm_m2": 17.4, "resistivity_times_mean_free_path_along_worst_axis_1e-16_ohm_m2": 46.4}, "structure": {"cell": {"a": 7.741, "b": 7.239, "c": 6.012}, "sites": [["Ca", "4c", 0.0281, 0.25, 0.1474], ["Ag", "8d", 0.1748, 0.054, 0.5847], ["Al", "4c", 0.3735, 0.25, 0.85]], "relaxed_in": "r²SCAN", "starting_structure": "a calculated one from the Alexandria database"}, "ground_state": {"method": "r²SCAN", "program": "dft", "energy_above_hull_meV_per_atom": 6, "magnetic_order": "none"}, "notes_on_the_results": {"notes": ["The plasma frequency is 4.21 eV along b, 3.22 along c and 2.23 along a, with a root mean square of 3.32. On their own k-mesh, these sums have 0.32 states per eV and atom at the Fermi level.", "The resistivity times λ is 17.4 × 10⁻¹⁶ Ω m² along b, 26.9 along c and 46.4 along a, with a harmonic mean of 25.8."]}, "run_times": {"this_property": ["r²SCAN single point with band energies, 2 runs (16 atoms, 160 k-points): 79 s (bands at 320 k-points) and 2.1 min (bands at 54 k-points) on 4 vCPUs (AMD EPYC).", "r²SCAN single point with band energies, 2 runs (16 atoms, 160 k-points): 3 s (bands at 120 k-points) and 3 s (bands at 288 k-points) on one H100 GPU.", "r²SCAN single point with band energies, 3 runs (16 atoms, 160 k-points): from 18 s to 50 s (both of those: bands at 320 k-points) on 16 vCPUs (AMD EPYC), summing to 1.7 min.", "BoltzTraP2, band interpolation and Boltzmann transport, 4 runs (16 atoms): from 3 s (8 bands, 54 irreducible k-points) to 9 s (10 bands, 728 irreducible k-points) on 4 vCPUs, summing to 22 s.", "Together these used 42 vCPU-minutes and 6 s of an H100."]}}